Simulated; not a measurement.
{"formula": "RbZn2In2F7", "space_group": "R32", "property": "refractive index and optical absorption", "method": {"name": "r²SCAN by independent particles, moved to HSE06's gap, without excitons, local fields, phonons or spin–orbit coupling", "program": "dft", "known_error": "In our tests on 54 crystals with direct gaps over 1.2 eV, it missed the refractive index measured below the gap by 3% on average, while Abbe numbers were about a quarter too high, and absorption near the edge was often only half the measured."}, "notes": ["The onsets share the error of HSE06's gap. In our tests on 31 oxides and halides of Zn, Cd, Ga, In, Ge, Sn or Sb, HSE06's gap was nearly always narrower than the measured one, by 0.55 eV on average.", "Coordinates of k are in the reciprocal axes of the conventional cell.", "The remaining notes are on the crystal's structure and ground state.", "The gap of a halide in r²SCAN is typically 25 to 35% too narrow, by our tests."], "caution": "Some of these results are doubtful; see the notes after them.", "values": {"refractive_index_at_long_wavelengths": 1.78, "electronic_permittivity": 3.17, "refractive_index_at_589_nm": 1.91, "refractive_index_at_589_nm_by_polarisation": {"across c": 2.0, "along c": 1.69}, "birefringence_at_long_wavelengths": 0.198, "birefringence_at_589_nm": 0.309, "abbe_number": null, "onset_of_direct_absorption_at_1_per_μm_eV": 2.95, "onset_above_band_gap_eV": 0.8, "onset_of_direct_absorption_at_10_per_μm_eV": 3.62, "direct_absorption_at_589_nm_per_μm": 0, "efficiency_of_an_ideal_solar_cell_0.5_μm_thick_by_direct_absorption_percent": 3.5}, "structure": {"cell": {"a": 5.866, "c": 23.754}, "sites": [["Rb", "3a", 0, 0, 0], ["Zn", "6c", 0, 0, 0.4186], ["In", "6c", 0, 0, 0.203], ["F", "3b", 0, 0, 0.5], ["F", "18f", 0.0135, 0.42, 0.934]], "relaxed_in": "r²SCAN", "starting_structure": "a calculated one from the Alexandria database"}, "ground_state": {"method": "r²SCAN", "program": "dft", "energy_above_hull_meV_per_atom": 107, "magnetic_order": "none"}, "notes_on_the_results": {"notes": ["Every transition is moved up by 0.49 eV, which makes the least direct gap 2.95 eV, as in HSE06. The band gap in HSE06 is 2.15 eV, and without phonons nothing is absorbed between the two.", "The transition across r²SCAN's least direct gap, at a point near k = (0.05, 0.02, 1.5), is weak: its Kane energy 2|p|²/m is 0.31 eV, as a mean over polarisations (0.47 across c and 0.00 along c). The first transition at that point whose mean Kane energy is 1 eV or more lies 0.88 eV higher.", "The polarisations' onsets lie close together: their spread, from where one reaches 1 per μm to where all do, is 0.06 eV.", "Up to 10 eV, the mean ε₂, smoothed by 0.1 eV, has peaks of 8.7 at 3.8 eV, 2.1 at 6.0 eV and 1.2 at 8.0 eV.", "The mean index rises by 0.1297 from 656 to 486 nm, for an Abbe number of 7.0, which doesn't count, since with phonons the crystal would absorb some of that light across its indirect gap.", "Sunlight (AM1.5G) offers 11.5 mA/cm² above the band gap of 2.15 eV, of which a film 500 nm thick on a mirror, with no reflection at its front, absorbs 2.1 by direct transitions. With only the radiative loss of a perfect absorber with that gap, a film's efficiency would be 3.5%. With so indirect a gap a real film also absorbs with a phonon's help, as silicon does, and could be far more efficient."]}, "run_times": {"this_property": ["HSE06 single point with band energies (12 atoms, 49 k-points, bands at 4 k-points): 33 s on 16 vCPUs (Intel Xeon).", "r²SCAN single point with independent-particle optics (12 atoms, 108 k-points, 100 bands, k·p interpolation between the k-points): 50 s on 4 vCPUs (Intel Xeon).", "r²SCAN single point with independent-particle optics (12 atoms, 108 k-points, 1 k-point for the optics, 20 empty bands): 24 s on 4 vCPUs (Intel Xeon).", "Together these used 14 vCPU-minutes."]}}